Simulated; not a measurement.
{"formula": "Ca3Hg", "space_group": "Pnma", "property": "plasma frequency and Fermi velocity", "method": {"name": "r²SCAN", "program": "The DFT code and BoltzTraP2 26.3.1", "known_error": "In our tests on 28 metals, its plasma frequencies missed the measured ones by 13% in the median and were mostly too high, most of all in the magnets Fe and FeSn, at 1.7 and 2.6 times the measured."}, "notes": ["BoltzTraP2 interpolated the bands from 3220 irreducible k-points. The sums over the Fermi surface are at 300 K, without spin–orbit coupling. The plasma frequency is Drude's, unscreened. All electrons are taken to have one mean free path λ, which isn't calculated. Correlations that make electrons heavier are left out.", "These are the figures of the magnetic order that is given, and can change much with that order.", "The remaining notes are on the crystal's structure and ground state.", "r²SCAN can give a metal moments that are too large, or that the real one lacks, and can choose the wrong order."], "caution": "The crystal's structure or ground state is in some doubt; see the notes after the results.", "values": {"plasma_frequency_eV": 2.11, "rms_fermi_velocity_1e5_m_per_s": 3.58, "resistivity_times_mean_free_path_1e-16_ohm_m2": 44.0, "lowest_plasma_frequency_eV": 2.1, "highest_plasma_frequency_eV": 2.11, "resistivity_times_mean_free_path_along_best_axis_1e-16_ohm_m2": 40.9, "resistivity_times_mean_free_path_along_worst_axis_1e-16_ohm_m2": 46.2, "spin_polarisation_of_current_percent": 82}, "structure": {"cell": {"a": 8.362, "b": 9.875, "c": 6.802}, "sites": [["Ca", "4c", 0.0328, 0.25, 0.1274], ["Ca", "8d", 0.1729, 0.0616, 0.6514], ["Hg", "4c", 0.3764, 0.25, 0.9473]], "relaxed_in": "r²SCAN", "starting_structure": "a calculated one from the Materials Project"}, "ground_state": {"method": "r²SCAN", "program": "dft", "energy_above_hull_meV_per_atom": 0, "magnetic_order": "ferromagnetic", "kind_of_order_is_decided_in_this_method": false}, "notes_on_the_results": {"notes": ["The plasma frequency is 2.11 eV along a, 2.11 along b and 2.10 along c, with a root mean square of 2.11.", "The resistivity times λ is 40.9 × 10⁻¹⁶ Ω m² along a, 45.2 along c and 46.2 along b, with a harmonic mean of 44.0.", "The mean plasma frequency is 2.01 eV for the majority spin and 0.64 eV for the minority spin, which add in squares. In these sums the two spins have 0.35 and 0.11 states per eV and atom, with root-mean-square velocities of 3.92 and 2.19 × 10⁵ m/s. With one relaxation time, the current's spin polarisation is 82%, in favour of the majority spin.", "The remaining notes are on the crystal's structure and ground state.", "Only estimates put some other structures of this formula higher, so one may still be lower. They rest partly on a stored DFT result in the DFT code's r²SCAN, and partly on structures that a learned potential relaxed, and DFT didn't.", "The magnetic order is undecided, since no order with opposed spins was tried.", "Spin–orbit coupling takes the ground state's density of states at the Fermi level from 0.48 to 0.90 per eV per atom. So large a change may come from a sharp peak, and is then unreliable."]}, "run_times": {"this_property": ["r²SCAN single point with band energies, 15 runs (16 atoms, 180 k-points, spin-polarised): from 83 s (bands at 36 k-points) to 5.4 min (bands at 805 k-points) on 16 vCPUs (AMD EPYC), summing to 50 min.", "BoltzTraP2, band interpolation and Boltzmann transport, 5 runs (16 atoms): from 4 s (19 bands, 36 irreducible k-points) to 13 s (20 bands, 1,190 irreducible k-points) on 4 vCPUs (AMD EPYC), summing to 33 s.", "BoltzTraP2, band interpolation and Boltzmann transport (16 atoms, 20 bands, 3,220 irreducible k-points): 44 s on 32 vCPUs (Intel Xeon).", "Together these used 14 vCPU-hours."]}}